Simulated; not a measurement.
{"formula": "GaBr2", "space_group": "Pnna", "property": "infrared spectrum", "method": {"name": "r²SCAN+rVV10, from the harmonic vibrations at Γ and the Born charges, with the response to a field in r²SCAN", "program": "dft", "known_error": "In our tests of r²SCAN on 200 measured infrared and Raman lines of 41 crystals, half of the frequencies were within 1.6% and nine in ten within 7%, soft ones worst, but no intensity was compared with a measurement."}, "notes": ["By symmetry, the optical modes are 8Ag + 9B1g + 10B2g + 9B3g, seen in Raman spectra alone; 8B1u + 9B2u + 8B3u, seen in infrared spectra alone; and 8Au, seen in neither.", "Only a few kinds of bond are examined in naming a mode's motion, so it may also stretch others.", "The lines are at their harmonic, transverse frequencies. Stability away from Γ wasn't calculated. Intensities are areas, averaged over directions and for a mole of the formula as it's written. A relative one has the largest as 100, and is null where symmetry forbids the line. Brackets give the direction of the field that is absorbed. Only the main shares of the kinetic energy are given.", "The remaining notes are on the crystal's structure and ground state.", "The gap of a halide in r²SCAN+rVV10 is typically 25 to 35% too narrow, by our tests."], "caution": "Some of these results are doubtful; see the notes after them.", "values": {"infrared_active_lines": 25, "strongest_line_cm-1": 263, "its_intensity_km_per_mol": 62.4, "total_intensity_km_per_mol": 361, "highest_polar_longitudinal_frequency_cm-1": 294, "lines": [{"frequency_cm-1": 20, "symmetry": "B2g", "relative_intensity": null, "raman_active": true, "kinetic_energy": "Br 56%, Ga 44%", "motion": "shifts GaBr₄ groups"}, {"frequency_cm-1": 26, "symmetry": "B2g", "relative_intensity": null, "raman_active": true, "kinetic_energy": "Ga 73%, Br 27%"}, {"frequency_cm-1": 29, "symmetry": "B2u (∥ b)", "relative_intensity": 18, "raman_active": false, "kinetic_energy": "Br 68%, Ga 32%"}, {"frequency_cm-1": 30, "symmetry": "B3g", "relative_intensity": null, "raman_active": true, "kinetic_energy": "Br 65%, Ga 35%", "motion": "shifts GaBr₄ groups"}, {"frequency_cm-1": 34, "symmetry": "B2g", "relative_intensity": null, "raman_active": true, "kinetic_energy": "Br 58%, Ga 42%"}, {"frequency_cm-1": 36, "symmetry": "B1u (∥ c)", "relative_intensity": 39, "raman_active": false, "kinetic_energy": "Ga 88%"}, {"frequency_cm-1": 37, "symmetry": "Au", "relative_intensity": null, "raman_active": false, "kinetic_energy": "Br 79%, Ga 21%", "motion": "shifts GaBr₄ groups"}, {"frequency_cm-1": 39, "symmetry": "B3g", "relative_intensity": null, "raman_active": true, "kinetic_energy": "Br 90%", "motion": "turns GaBr₄ groups"}, {"frequency_cm-1": 41, "symmetry": "B2u (∥ b)", "relative_intensity": 14, "raman_active": false, "kinetic_energy": "Br 67%, Ga 33%"}, {"frequency_cm-1": 42, "symmetry": "Ag", "relative_intensity": null, "raman_active": true, "kinetic_energy": "Br 68%, Ga 32%"}, {"frequency_cm-1": 43, "symmetry": "B2g", "relative_intensity": null, "raman_active": true, "kinetic_energy": "Br 69%, Ga 31%"}, {"frequency_cm-1": 43, "symmetry": "B3u (∥ a)", "relative_intensity": 4, "raman_active": false, "kinetic_energy": "Br 84%, Ga 16%", "motion": "turns GaBr₄ groups"}, {"frequency_cm-1": 44, "symmetry": "B3u (∥ a)", "relative_intensity": 6, "raman_active": false, "kinetic_energy": "Br 94%", "motion": "turns GaBr₄ groups"}, {"frequency_cm-1": 47, "symmetry": "B1g", "relative_intensity": null, "raman_active": true, "kinetic_energy": "Br 55%, Ga 45%"}, {"frequency_cm-1": 47, "symmetry": "Ag", "relative_intensity": null, "raman_active": true, "kinetic_energy": "Ga 56%, Br 44%"}, {"frequency_cm-1": 49, "symmetry": "B2u (∥ b)", "relative_intensity": 6, "raman_active": false, "kinetic_energy": "Ga 59%, Br 41%"}, {"frequency_cm-1": 50, "symmetry": "Ag", "relative_intensity": null, "raman_active": true, "kinetic_energy": "Br 63%, Ga 37%"}, {"frequency_cm-1": 50, "symmetry": "B3g", "relative_intensity": null, "raman_active": true, "kinetic_energy": "Br 67%, Ga 33%"}, {"frequency_cm-1": 52, "symmetry": "B1g", "relative_intensity": null, "raman_active": true, "kinetic_energy": "Br 66%, Ga 34%", "motion": "shifts GaBr₄ groups"}, {"frequency_cm-1": 54, "symmetry": "B2u (∥ b)", "relative_intensity": 24, "raman_active": false, "kinetic_energy": "Br 75%, Ga 25%", "motion": "turns GaBr₄ groups"}, {"frequency_cm-1": 54, "symmetry": "B3u (∥ a)", "relative_intensity": 56, "raman_active": false, "kinetic_energy": "Br 54%, Ga 46%"}, {"frequency_cm-1": 55, "symmetry": "B1u (∥ c)", "relative_intensity": 2, "raman_active": false, "kinetic_energy": "Ga 58%, Br 42%"}, {"frequency_cm-1": 59, "symmetry": "B2g", "relative_intensity": null, "raman_active": true, "kinetic_energy": "Br 70%, Ga 30%", "motion": "turns GaBr₄ groups"}, {"frequency_cm-1": 60, "symmetry": "Au", "relative_intensity": null, "raman_active": false, "kinetic_energy": "Br 89%", "motion": "turns GaBr₄ groups"}, {"frequency_cm-1": 60, "symmetry": "B2u (∥ b)", "relative_intensity": 16, "raman_active": false, "kinetic_energy": "Ga 52%, Br 48%"}, {"frequency_cm-1": 60, "symmetry": "B1g", "relative_intensity": null, "raman_active": true, "kinetic_energy": "Br 61%, Ga 39%"}, {"frequency_cm-1": 62, "symmetry": "Au", "relative_intensity": null, "raman_active": false, "kinetic_energy": "Ga 87%"}, {"frequency_cm-1": 63, "symmetry": "B2g", "relative_intensity": null, "raman_active": true, "kinetic_energy": "Br 80%, Ga 20%"}, {"frequency_cm-1": 66, "symmetry": "B1u (∥ c)", "relative_intensity": 0, "raman_active": false, "kinetic_energy": "Br 67%, Ga 33%"}, {"frequency_cm-1": 66, "symmetry": "B3g", "relative_intensity": null, "raman_active": true, "kinetic_energy": "Br 71%, Ga 29%", "motion": "turns GaBr₄ groups"}, {"frequency_cm-1": 69, "symmetry": "B1g", "relative_intensity": null, "raman_active": true, "kinetic_energy": "Br 83%, Ga 17%", "motion": "bends GaBr₄ groups"}, {"frequency_cm-1": 69, "symmetry": "B3u (∥ a)", "relative_intensity": 31, "raman_active": false, "kinetic_energy": "Br 54%, Ga 46%", "motion": "shifts GaBr₄ groups"}, {"frequency_cm-1": 73, "symmetry": "B1u (∥ c)", "relative_intensity": 1, "raman_active": false, "kinetic_energy": "Br 99%", "motion": "bends GaBr₄ groups"}, {"frequency_cm-1": 73, "symmetry": "B1g", "relative_intensity": null, "raman_active": true, "kinetic_energy": "Br 52%, Ga 48%"}, {"frequency_cm-1": 74, "symmetry": "Ag", "relative_intensity": null, "raman_active": true, "kinetic_energy": "Br 100%", "motion": "bends GaBr₄ groups"}, {"frequency_cm-1": 78, "symmetry": "B3g", "relative_intensity": null, "raman_active": true, "kinetic_energy": "Br 61%, Ga 39%"}, {"frequency_cm-1": 79, "symmetry": "Au", "relative_intensity": null, "raman_active": false, "kinetic_energy": "Br 95%", "motion": "bends GaBr₄ groups"}, {"frequency_cm-1": 87, "symmetry": "B1u (∥ c)", "relative_intensity": 5, "raman_active": false, "kinetic_energy": "Br 94%", "motion": "bends GaBr₄ groups"}, {"frequency_cm-1": 89, "symmetry": "B2u (∥ b)", "relative_intensity": 6, "raman_active": false, "kinetic_energy": "Br 77%, Ga 23%", "motion": "bends GaBr₄ groups"}, {"frequency_cm-1": 92, "symmetry": "B1g", "relative_intensity": null, "raman_active": true, "kinetic_energy": "Br 67%, Ga 33%", "motion": "bends GaBr₄ groups"}, {"frequency_cm-1": 93, "symmetry": "Ag", "relative_intensity": null, "raman_active": true, "kinetic_energy": "Br 97%", "motion": "bends GaBr₄ groups"}, {"frequency_cm-1": 94, "symmetry": "B2g", "relative_intensity": null, "raman_active": true, "kinetic_energy": "Br 75%, Ga 25%", "motion": "bends GaBr₄ groups"}, {"frequency_cm-1": 95, "symmetry": "B3u (∥ a)", "relative_intensity": 4, "raman_active": false, "kinetic_energy": "Br 82%, Ga 18%", "motion": "bends GaBr₄ groups"}, {"frequency_cm-1": 97, "symmetry": "Au", "relative_intensity": null, "raman_active": false, "kinetic_energy": "Br 88%", "motion": "bends GaBr₄ groups"}, {"frequency_cm-1": 101, "symmetry": "Ag", "relative_intensity": null, "raman_active": true, "kinetic_energy": "Br 87%", "motion": "bends GaBr₄ groups"}, {"frequency_cm-1": 104, "symmetry": "B1u (∥ c)", "relative_intensity": 14, "raman_active": false, "kinetic_energy": "Br 78%, Ga 22%", "motion": "bends GaBr₄ groups"}, {"frequency_cm-1": 104, "symmetry": "B3g", "relative_intensity": null, "raman_active": true, "kinetic_energy": "Br 88%", "motion": "bends GaBr₄ groups"}, {"frequency_cm-1": 106, "symmetry": "B1g", "relative_intensity": null, "raman_active": true, "kinetic_energy": "Br 78%, Ga 22%", "motion": "bends GaBr₄ groups"}, {"frequency_cm-1": 108, "symmetry": "B2g", "relative_intensity": null, "raman_active": true, "kinetic_energy": "Br 83%, Ga 17%", "motion": "bends GaBr₄ groups"}, {"frequency_cm-1": 109, "symmetry": "Au", "relative_intensity": null, "raman_active": false, "kinetic_energy": "Br 93%", "motion": "bends GaBr₄ groups"}, {"frequency_cm-1": 109, "symmetry": "B2u (∥ b)", "relative_intensity": 7, "raman_active": false, "kinetic_energy": "Br 75%, Ga 25%", "motion": "bends GaBr₄ groups"}, {"frequency_cm-1": 109, "symmetry": "B3u (∥ a)", "relative_intensity": 10, "raman_active": false, "kinetic_energy": "Br 85%, Ga 15%", "motion": "bends GaBr₄ groups"}, {"frequency_cm-1": 117, "symmetry": "B3g", "relative_intensity": null, "raman_active": true, "kinetic_energy": "Br 80%, Ga 20%", "motion": "bends GaBr₄ groups"}, {"frequency_cm-1": 203, "symmetry": "Au", "relative_intensity": null, "raman_active": false, "kinetic_energy": "Br 100%", "motion": "stretches Ga–Br symmetrically"}, {"frequency_cm-1": 204, "symmetry": "B1g", "relative_intensity": null, "raman_active": true, "kinetic_energy": "Br 100%", "motion": "stretches Ga–Br symmetrically"}, {"frequency_cm-1": 205, "symmetry": "Ag", "relative_intensity": null, "raman_active": true, "kinetic_energy": "Br 100%", "motion": "stretches Ga–Br symmetrically"}, {"frequency_cm-1": 206, "symmetry": "B1u (∥ c)", "relative_intensity": 0, "raman_active": false, "kinetic_energy": "Br 100%", "motion": "stretches Ga–Br symmetrically"}, {"frequency_cm-1": 255, "symmetry": "B2u (∥ b)", "relative_intensity": 54, "raman_active": false, "kinetic_energy": "Ga 59%, Br 41%", "motion": "stretches Ga–Br antisymmetrically"}, {"frequency_cm-1": 257, "symmetry": "B3g", "relative_intensity": null, "raman_active": true, "kinetic_energy": "Ga 58%, Br 42%", "motion": "stretches Ga–Br antisymmetrically"}, {"frequency_cm-1": 257, "symmetry": "B2g", "relative_intensity": null, "raman_active": true, "kinetic_energy": "Ga 56%, Br 44%", "motion": "stretches Ga–Br antisymmetrically"}, {"frequency_cm-1": 263, "symmetry": "B3u (∥ a)", "relative_intensity": 100, "raman_active": false, "kinetic_energy": "Ga 60%, Br 40%", "motion": "stretches Ga–Br antisymmetrically"}, {"frequency_cm-1": 263, "symmetry": "Ag", "relative_intensity": null, "raman_active": true, "kinetic_energy": "Ga 59%, Br 41%", "motion": "stretches Ga–Br antisymmetrically"}, {"frequency_cm-1": 264, "symmetry": "B1u (∥ c)", "relative_intensity": 83, "raman_active": false, "kinetic_energy": "Ga 61%, Br 39%", "motion": "stretches Ga–Br antisymmetrically"}, {"frequency_cm-1": 265, "symmetry": "Au", "relative_intensity": null, "raman_active": false, "kinetic_energy": "Ga 58%, Br 42%", "motion": "stretches Ga–Br antisymmetrically"}, {"frequency_cm-1": 275, "symmetry": "B1g", "relative_intensity": null, "raman_active": true, "kinetic_energy": "Ga 61%, Br 39%", "motion": "stretches Ga–Br antisymmetrically"}, {"frequency_cm-1": 276, "symmetry": "B2g", "relative_intensity": null, "raman_active": true, "kinetic_energy": "Ga 63%, Br 37%", "motion": "stretches Ga–Br antisymmetrically"}, {"frequency_cm-1": 277, "symmetry": "B2u (∥ b)", "relative_intensity": 43, "raman_active": false, "kinetic_energy": "Ga 62%, Br 38%", "motion": "stretches Ga–Br antisymmetrically"}, {"frequency_cm-1": 283, "symmetry": "B3u (∥ a)", "relative_intensity": 33, "raman_active": false, "kinetic_energy": "Ga 63%, Br 37%", "motion": "stretches Ga–Br antisymmetrically"}, {"frequency_cm-1": 283, "symmetry": "B3g", "relative_intensity": null, "raman_active": true, "kinetic_energy": "Ga 64%, Br 36%", "motion": "stretches Ga–Br antisymmetrically"}]}, "structure": {"cell": {"a": 7.51, "b": 9.819, "c": 9.962}, "sites": [["Ga", "4c", 0.25, 0, 0.1808], ["Ga", "4d", 0.6422, 0.25, 0.25], ["Br", "8e", 0.0013, 0.0458, 0.3153], ["Br", "8e", 0.1635, 0.6859, 0.4512]], "relaxed_in": "r²SCAN+rVV10", "starting_structure": "a calculated one from the Materials Project"}, "ground_state": {"method": "r²SCAN+rVV10", "program": "dft", "energy_above_hull_meV_per_atom": 21, "magnetic_order": "none"}, "notes_on_the_results": {"notes": ["The second strongest line, at 264 cm⁻¹, is 83% as strong as the strongest, so a small error could make them change places.", "The Born charges, as means over directions and each element's atoms, are 2.34 for Ga and −1.17 for Br. A line's dipole needn't follow from the mean Born charges, since their principal values run from 1.68 to 3.15 for Ga and from −1.87 to −0.45 for Br.", "The lowest vibration at Γ, at 20 cm⁻¹, is too near zero to tell whether the crystal would distort.", "The remaining notes are on the crystal's structure and ground state.", "The crystal lies 21 meV per atom above another structure of this formula, one from Alexandria in space group C2/m."]}, "run_times": {"this_property": ["r²SCAN+rVV10 finite-difference Γ-point phonons with their ground state (24 atoms, 3×3×3 k-mesh): 2.3 min on 16 vCPUs (AMD EPYC).", "r²SCAN DFPT permittivity and Born charges with their ground state (24 atoms, 3×3×3 k-mesh, further k-points of its own for the field's response): 22 s on 16 vCPUs (AMD EPYC).", "Together these used 43 vCPU-minutes."]}}